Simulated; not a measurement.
{"case": "S in place of Si at the interface of NiSi₂(111) on Si(111), type B", "method": "The results below are calculated by density functional theory, and not measured. Each follows the name of its functional. The learned potential PET-MAD relaxed 188 starting structures. From its lowest, undistorted sites and displacements of the best, r²SCAN in our DFT code (PAW, 500 eV, Gaussian smearing of 0.1 eV) relaxed 26 to 0.02 eV/Å on a shifted 3×3 k-mesh, and gave the listed sites' values on 6×6. The slab has a dipole correction. Its two ends are held, at the distance that PET-MAD's relaxation or else the clean cell gave, unless r²SCAN's stress across it was over 0.3 GPa and so reset that. HSE06, also in our DFT code, ran on the whole cell at r²SCAN's structures. Its value is its difference from r²SCAN on 4×4, added to r²SCAN's. Taking that on 3×3 instead moves the energies and shifts that are given by up to 0.03 eV. For 4 of HSE06's sites our DFT code warned that a state with a gap or unpaired electrons might lie lower, which wasn't pursued. Band edges are the bulk crystal's in the same functional, placed in the cell by the potential at its atoms. For the lower density, only each region's lowest site, and any undistorted rival of a distorted one, were relaxed again by r²SCAN in a wider cell, with spin where they had it and values on 3×3. The meshes leave a change of under about 0.03 eV between the densities unresolved. A site has spin only where a moment is given. Nothing has spin–orbit coupling.", "check_against_measurements": "This method failed its check against measurements: r²SCAN missed 14 segregation and partition energies at silicides and germanides by 0.46 eV (root mean square), against 0.28 eV for guessing zero, though nearly all of those rest on one study each and about half weren't at equilibrium. Its shifts at the lowest site missed 22 measured changes in the effective barrier, mostly at unknown densities of dopant, by 0.26 eV, against 0.29 eV for guessing no change, and had the right sign for only 11 of the 15 that were 0.1 eV or more. No measurement tested the segregation energy from the semiconductor's interior, which site is lowest, the barriers themselves, or any value in HSE06 or at the lower density.", "numerical_checks": "In 24 cases at contacts, r²SCAN single points in VASP came within 0.08 eV of our DFT code's for one segregation energy each and any shift, and a finer k-mesh moved those by up to 0.04 eV. A longer search found no lower site for that energy but for a form of Se in Si that only a dense sheet can take. A slab thinner by a fifth moved four dopants' energies at one contact by up to 0.07 eV from the semiconductor's interior and 0.13 eV from the metal's.", "limits": "This is one ordered interface at 0 K, with one dopant atom in each cell. It has no steps, dislocations, vacancies, clusters or second phases, which can dominate a real sample, and nothing tests whether so much of the dopant would dissolve.", "interface": "Calculated figures here are r²SCAN's, unless another method is named. NiSi₂ (fluorite type, space group Fm-3m, with a = 5.39 Å before straining) is laid with its (111) face on Si(111), and its [−1 0 1] direction along the semiconductor's [1 0 −1]. The semiconductor has r²SCAN's own lattice, and the contact is strained to fit it, by +1.1% both along that direction and across it. That leaves it under a mean tension of 2.2 GPa, which a relaxed film lacks. That stress lowers a dopant's energy inside the contact by about 0.07 eV for each 5 Å³ that it adds, and does the opposite for one that shrinks the crystal. The Si ends in a plane of 4 Si. The next plane has 4 Si, and the one over it 4 Ni. The bonds from the semiconductor to the contact, up to 1.2 times the sum of the covalent radii, are 4 Si–Si of 2.36 Å. In type B the silicide is turned by 180° about the normal. Each Ni atom at the interface has seven Si neighbours. The slab has 29 Å of the semiconductor under 14 Å of the contact. The contact's far face is held on the strained crystal's sites, and is bare. Hydrogen closes every bond of the semiconductor's far face. The learned potential PET-MAD searched over where each crystal ends and how the two lie, with single atoms of Ni and Si added or removed, and r²SCAN relaxed 3 of its lowest structures. The lowest with no twin inside the Si was taken. Short anneals with that potential then found no lower arrangement of the same atoms. The search may have missed a lower structure, and kept only abrupt ones, so any mixing or further reaction of the two crystals is left out. The structure wasn't compared with a measured one.", "definitions": "The segregation energy is that of the cell with S on the lowest site found at the interface, less that with it on the lowest found in one side's interior, both in place of Si. It is negative where the dopant prefers the interface, which reaches from about 4.5 Å under the boundary to 3.4 Å over it. The boundary is the height at which Si, below, meets NiSi₂. The energies in sites count from that lowest site at the interface. Every cell is neutral and has one dopant, so in an interior too the dopants form a sheet. Its carriers can pass to the other side, 1 to 2 nm away, so that reference isn't a bulk crystal's at a set Fermi level. The shift is the doped cell's barrier for electrons less the clean cell's, from the electrostatic potential at the deep atoms of each side, so that it includes any band bending in the first 1 to 2 nm. The barrier for holes changes by as much the other way. A barrier lies between the Fermi level and a band edge of bulk Si, and is negative where the Fermi level is in that band. S was also tried in place of Ni or as an interstitial, with DFT only where the potential put that near the lowest. Sites that replace different atoms are compared at the chemical potentials that the crystals Si and NiSi₂ set.", "warnings": ["Some of these results are doubtful; see the notes after them."], "dopant_density_in_1e14_per_cm2": 1.95, "segregation_energy_eV": {"from the interior of Si": {"r2SCAN": null, "HSE06": null}, "from the interior of NiSi₂": {"r2SCAN": -1.16, "HSE06": -1.23}}, "electron_barrier_shift_eV": {"r2SCAN": -0.37, "HSE06": -0.45}, "lowest_site_at_the_interface": {"relaxed_in": "r2SCAN", "place": "the first atomic layer of NiSi₂", "sort": "in place of Si", "height_over_the_boundary_A": 0.9, "neighbours": "1 Si at 2.20 Å and 3 Ni at 2.42 to 2.43 Å", "replaces_atom": 79}, "partition_energy_eV": {"inside NiSi₂ less inside Si": {"r2SCAN": null, "HSE06": null}}, "barriers_eV": {"r2SCAN": {"clean": {"for electrons": 0.69, "for holes": 0.09}, "doped": {"for electrons": 0.32, "for holes": 0.46}}, "HSE06": {"clean": {"for electrons": 0.87, "for holes": 0.28}, "doped": {"for electrons": 0.42, "for holes": 0.73}}}, "at_a_lower_density_in_r2SCAN": {"dopant_density_in_1e14_per_cm2": 0.49, "segregation_energy_eV": {"from the interior of Si": -1.26, "from the interior of NiSi₂": -1.22}, "electron_barrier_shift_eV": -0.08, "neighbours_at_the_interface": "1 Si at 2.21 Å and 3 Ni at 2.40 Å"}, "sites": [{"relaxed_in": "r2SCAN", "place": "the interior of Si", "sort": "in place of Si", "height_over_the_boundary_A": -14.7, "neighbours": "2 Si at 2.18 to 2.21 Å", "replaces_atom": 36, "an_atom_beside_it_bonds_to_one_beside_its_copy_in_the_next_cell": true, "largest_move_of_another_atom_A": 0.8, "counts_as_the_interface": false, "energy_eV": {"r2SCAN": 0.71, "HSE06": 0.8}, "raises_the_upper_ends_levels_against_the_lowers_by_eV": {"r2SCAN": 0.18}}, {"relaxed_in": "r2SCAN", "place": "the sixth atomic layer of Si", "sort": "in place of Si", "height_over_the_boundary_A": -8.4, "neighbours": "2 Si at 2.18 to 2.21 Å", "replaces_atom": 40, "an_atom_beside_it_bonds_to_one_beside_its_copy_in_the_next_cell": true, "largest_move_of_another_atom_A": 0.8, "counts_as_the_interface": false, "energy_eV": {"r2SCAN": 0.75}, "raises_the_upper_ends_levels_against_the_lowers_by_eV": {"r2SCAN": 0.19}}, {"relaxed_in": "r2SCAN", "place": "the third atomic layer of Si", "sort": "in place of Si", "height_over_the_boundary_A": -4.2, "neighbours": "2 Si at 2.19 to 2.20 Å", "replaces_atom": 43, "an_atom_beside_it_bonds_to_one_beside_its_copy_in_the_next_cell": true, "largest_move_of_another_atom_A": 0.8, "counts_as_the_interface": true, "energy_eV": {"r2SCAN": 0.77, "HSE06": 0.86}, "electron_barrier_shift_eV": {"r2SCAN": null, "HSE06": null}}, {"relaxed_in": "r2SCAN", "place": "the second atomic layer of Si", "sort": "in place of Si", "height_over_the_boundary_A": -2.1, "neighbours": "2 Si at 2.18 to 2.20 Å", "replaces_atom": 77, "an_atom_beside_it_bonds_to_one_beside_its_copy_in_the_next_cell": true, "largest_move_of_another_atom_A": 0.8, "counts_as_the_interface": true, "energy_eV": {"r2SCAN": 0.64}, "electron_barrier_shift_eV": {"r2SCAN": null}}, {"relaxed_in": "r2SCAN", "place": "the second atomic layer of Si", "sort": "in place of Si", "height_over_the_boundary_A": -2.1, "neighbours": "4 Si at 2.29 to 2.52 Å", "replaces_atom": 77, "counts_as_the_interface": true, "energy_eV": {"r2SCAN": 0.66}, "electron_barrier_shift_eV": {"r2SCAN": -0.69}}, {"relaxed_in": "r2SCAN", "place": "the first atomic layer of Si", "sort": "in place of Si", "height_over_the_boundary_A": -1.3, "neighbours": "4 Si at 2.41 to 2.60 Å", "replaces_atom": 78, "counts_as_the_interface": true, "energy_eV": {"r2SCAN": 0.49}, "electron_barrier_shift_eV": {"r2SCAN": -0.61}}, {"relaxed_in": "r2SCAN", "place": "the first atomic layer of NiSi₂", "sort": "in place of Si", "height_over_the_boundary_A": 0.9, "neighbours": "1 Si at 2.20 Å and 3 Ni at 2.42 to 2.43 Å", "replaces_atom": 79, "counts_as_the_interface": true, "energy_eV": {"r2SCAN": 0.0, "HSE06": 0.0}, "electron_barrier_shift_eV": {"r2SCAN": -0.37, "HSE06": -0.45}}, {"relaxed_in": "r2SCAN", "place": "the interior of NiSi₂", "sort": "in place of Si", "height_over_the_boundary_A": 7.4, "neighbours": "4 Ni at 2.36 to 2.38 Å", "replaces_atom": 105, "counts_as_the_interface": false, "energy_eV": {"r2SCAN": 1.16, "HSE06": 1.23}}, {"relaxed_in": "r2SCAN", "place": "the interior of NiSi₂", "sort": "in place of Si", "height_over_the_boundary_A": 8.8, "neighbours": "4 Ni at 2.33 to 2.41 Å", "replaces_atom": 109, "counts_as_the_interface": false, "energy_eV": {"r2SCAN": 1.23}}], "change_in_an_electrons_potential_energy": {"about": "In r²SCAN, with the dopant on that lowest site: the median over the other atoms in slices of 4 Å, against the deep atoms of Si.", "height_over_the_boundary_A": [-30, -27, -22, -17, -14, -10, -6, -2, 2, 6, 10, 14], "eV": [0.0, 0.0, 0.0, 0.0, 0.0, -0.01, -0.01, 0.01, 0.29, 0.3, 0.38, 0.37]}, "why_null": ["For r²SCAN's segregation energy from Si, HSE06's segregation energy from Si, r²SCAN's partition energy, HSE06's partition energy and a shift in sites: a site's form may exist only in a dense sheet, and no wider cell bore it out."], "structures": {"about": "Cartesian positions in Å, both relaxed in r²SCAN. The doped one has the lowest site at the interface, and began from PET-MAD's relaxed structure. Atoms count from 1.", "cell": [[7.6993, 0.0, 0.0], [-3.8496, 6.6678, 0.0], [0.0, 0.0, 59.7085]], "boundary_z": 38.21, "held_atoms": [1, 2, 8, 9, 15, 16, 22, 23, 29, 30, 31, 32, 111, 113, 114, 121, 123, 124, 131, 133, 134, 141, 143, 144], "clean": ["Si 3.845 2.228 7.995", "Si 5.770 3.340 8.754", "Si -1.931 3.341 11.108", "Si -0.007 4.453 11.895", "Si -0.009 4.453 14.251", "Si 1.916 5.565 15.037", "Si 1.914 5.565 17.394", "Si 1.922 5.563 7.995", "Si -0.003 0.006 8.755", "Si 7.693 0.007 11.109", "Si 1.918 1.119 11.895", "Si 1.916 1.119 14.252", "Si 3.841 2.231 15.037", "Si 3.839 2.231 17.394", "Si -0.003 2.229 7.996", "Si 1.921 3.341 8.756", "Si 1.919 3.341 11.110", "Si 3.843 4.453 11.896", "Si 3.841 4.453 14.252", "Si -1.934 5.565 15.037", "Si -1.935 5.565 17.394", "Si -1.929 5.562 7.995", "Si 3.846 0.006 8.754", "Si 3.843 0.007 11.109", "Si 5.767 1.119 11.895", "Si 5.766 1.119 14.251", "Si -0.009 2.231 15.037", "Si -0.011 2.231 17.394", "H 3.842 2.230 6.500", "H 1.920 5.561 6.500", "H 0.000 2.229 6.501", "H -1.929 5.562 6.500", "Si 7.688 0.009 18.180", "Si 7.686 0.010 20.537", "Si 1.911 1.121 21.322", "Si 1.910 1.122 23.679", "Si 3.834 2.234 24.465", "Si 3.832 2.234 26.822", "Si 5.756 3.346 27.607", "Si 5.755 3.346 29.964", "Si -0.020 4.458 30.750", "Si -0.023 4.459 33.107", "Si 1.902 5.571 33.892", "Si 5.763 3.343 18.180", "Si -1.938 3.343 20.537", "Si -0.013 4.455 21.322", "Si -0.015 4.456 23.679", "Si 1.909 5.567 24.465", "Si 1.907 5.568 26.822", "Si 7.681 0.012 27.607", "Si 7.680 0.012 29.964", "Si 1.905 1.124 30.750", "Si 1.902 1.125 33.107", "Si 3.826 2.237 33.892", "Si 3.839 0.009 18.180", "Si 3.837 0.010 20.537", "Si 5.761 1.121 21.322", "Si 5.759 1.122 23.679", "Si -0.016 2.233 24.465", "Si -0.018 2.234 26.822", "Si 1.907 3.346 27.607", "Si 1.905 3.346 29.964", "Si 3.829 4.458 30.750", "Si 3.827 4.459 33.107", "Si -1.948 5.571 33.892", "Si 1.914 3.343 18.180", "Si 1.912 3.344 20.536", "Si 3.836 4.455 21.322", "Si 3.834 4.456 23.679", "Si -1.941 5.567 24.465", "Si -1.943 5.568 26.822", "Si 3.831 0.012 27.607", "Si 3.830 0.012 29.964", "Si 5.754 1.124 30.750", "Si 5.752 1.125 33.107", "Si -0.023 2.237 33.892", "Si 1.907 5.567 36.251", "Si 7.682 0.010 37.032", "Si 7.652 0.027 39.392", "Ni 1.877 5.584 40.234", "Si 1.863 5.592 42.462", "Si 1.875 1.140 40.777", "Ni -0.063 4.481 43.215", "Si 3.831 2.233 36.251", "Si 5.757 3.344 37.032", "Si 5.728 3.361 39.393", "Ni 3.802 2.250 40.234", "Si 3.788 2.258 42.462", "Si -0.050 4.474 40.777", "Ni 1.862 1.147 43.215", "Si -1.943 5.567 36.251", "Si 3.832 0.010 37.032", "Si 3.803 0.027 39.393", "Ni -1.973 5.584 40.235", "Si -1.987 5.591 42.462", "Si 5.725 1.140 40.777", "Ni 3.787 4.481 43.215", "Si -0.018 2.233 36.251", "Si 1.907 3.344 37.032", "Si 1.878 3.361 39.392", "Ni -0.048 2.250 40.234", "Si -0.062 2.258 42.462", "Si 3.800 4.474 40.777", "Ni 5.712 1.147 43.215", "Si 5.732 1.135 45.525", "Si 1.866 3.367 43.935", "Ni 3.811 0.021 46.274", "Si 3.834 0.008 48.603", "Si -0.035 2.242 47.041", "Ni -1.935 5.562 49.360", "Si -1.929 5.558 51.691", "Si 5.766 1.115 50.157", "Ni 3.845 4.446 52.450", "Si 3.846 0.001 53.209", "Si 3.808 4.469 45.525", "Si 3.790 0.034 43.935", "Ni 1.886 3.355 46.274", "Si 1.909 3.342 48.603", "Si -1.960 5.576 47.041", "Ni -0.011 2.228 49.360", "Si -0.004 2.224 51.691", "Si 3.842 4.449 50.157", "Ni 5.770 1.112 52.450", "Si 1.921 3.335 53.209", "Si 1.883 1.135 45.525", "Si 5.715 3.368 43.935", "Ni 7.661 0.022 46.274", "Si 7.684 0.008 48.603", "Si 3.814 2.242 47.041", "Ni 1.914 5.561 49.360", "Si 1.920 5.558 51.691", "Si 1.917 1.115 50.157", "Ni -0.004 4.446 52.450", "Si 7.695 0.001 53.209", "Si -0.042 4.468 45.525", "Si 7.640 0.033 43.935", "Ni 5.736 3.355 46.274", "Si 5.759 3.342 48.603", "Si 1.890 5.576 47.041", "Ni 3.839 2.228 49.360", "Si 3.845 2.224 51.691", "Si -0.008 4.449 50.157", "Ni 1.921 1.112 52.450", "Si 5.771 3.335 53.209"], "doped": ["Si 3.845 2.228 7.908", "Si 5.770 3.340 8.667", "Si -1.933 3.342 11.025", "Si -0.010 4.454 11.814", "Si -0.013 4.456 14.173", "Si 1.911 5.568 14.962", "Si 1.907 5.570 17.321", "Si 1.922 5.563 7.908", "Si -0.003 0.006 8.668", "Si 7.691 0.008 11.025", "Si 1.916 1.120 11.814", "Si 1.912 1.122 14.173", "Si 3.835 2.234 14.962", "Si 3.831 2.237 17.322", "Si -0.003 2.229 7.909", "Si 1.921 3.341 8.669", "Si 1.916 3.343 11.026", "Si 3.841 4.454 11.815", "Si 3.837 4.456 14.174", "Si -1.939 5.568 14.962", "Si -1.943 5.571 17.322", "Si -1.929 5.562 7.908", "Si 3.846 0.006 8.667", "Si 3.841 0.009 11.025", "Si 5.765 1.120 11.814", "Si 5.761 1.122 14.173", "Si -0.014 2.234 14.962", "Si -0.018 2.237 17.321", "H 3.842 2.230 6.413", "H 1.920 5.561 6.413", "H 0.000 2.229 6.414", "H -1.929 5.562 6.413", "Si 7.680 0.015 18.109", "Si 7.676 0.016 20.469", "Si 1.900 1.128 21.258", "Si 1.896 1.131 23.617", "Si 3.820 2.243 24.404", "Si 3.816 2.245 26.763", "Si 5.739 3.356 27.553", "Si 5.734 3.357 29.912", "Si -0.039 4.470 30.690", "Si -0.044 4.473 33.044", "Si 1.875 5.581 33.842", "Si 5.755 3.348 18.110", "Si -1.948 3.350 20.470", "Si -0.024 4.462 21.259", "Si -0.028 4.465 23.619", "Si 1.896 5.577 24.407", "Si 1.892 5.579 26.766", "Si 7.665 0.023 27.557", "Si 7.661 0.025 29.917", "Si 1.887 1.137 30.704", "Si 1.884 1.140 33.064", "Si 3.805 2.252 33.860", "Si 3.830 0.014 18.110", "Si 3.826 0.016 20.470", "Si 5.751 1.128 21.258", "Si 5.746 1.131 23.617", "Si -0.029 2.242 24.407", "Si -0.033 2.245 26.766", "Si 1.892 3.356 27.553", "Si 1.889 3.358 29.912", "Si 3.811 4.470 30.704", "Si 3.807 4.471 33.065", "Si -1.963 5.582 33.843", "Si 1.906 3.349 18.110", "Si 1.902 3.350 20.470", "Si 3.826 4.462 21.258", "Si 3.821 4.465 23.617", "Si -1.954 5.577 24.407", "Si -1.959 5.579 26.767", "Si 3.815 0.024 27.553", "Si 3.812 0.027 29.912", "Si 5.735 1.137 30.705", "Si 5.729 1.140 33.067", "Si -0.043 2.257 33.842", "Si 1.850 5.571 36.203", "Si 7.648 0.031 36.871", "S 7.633 0.039 39.074", "Ni 1.910 5.627 40.174", "Si 1.898 5.617 42.422", "Si 1.901 1.177 40.889", "Ni -0.068 4.486 43.074", "Si 3.800 2.254 36.220", "Si 5.717 3.360 37.027", "Si 5.696 3.369 39.398", "Ni 3.783 2.265 40.263", "Si 3.785 2.261 42.503", "Si -0.074 4.489 40.659", "Ni 1.872 1.157 43.253", "Si -1.947 5.573 36.205", "Si 3.801 0.041 37.027", "Si 3.783 0.056 39.398", "Ni -2.050 5.632 40.168", "Si -2.027 5.617 42.415", "Si 5.665 1.176 40.884", "Ni 3.785 4.470 43.254", "Si -0.049 2.283 36.203", "Si 1.882 3.360 37.030", "Si 1.868 3.368 39.404", "Ni -0.067 2.202 40.174", "Si -0.065 2.219 42.422", "Si 3.783 4.439 40.890", "Ni 5.698 1.157 43.251", "Si 5.732 1.137 45.549", "Si 1.844 3.382 43.938", "Ni 3.816 0.004 46.270", "Si 3.839 0.000 48.604", "Si -0.033 2.242 47.045", "Ni -1.935 5.562 49.363", "Si -1.929 5.558 51.691", "Si 5.766 1.116 50.159", "Ni 3.845 4.446 52.450", "Si 3.846 0.001 53.209", "Si 3.811 4.464 45.551", "Si 3.786 0.021 43.938", "Ni 1.875 3.364 46.272", "Si 1.907 3.344 48.602", "Si -1.958 5.576 47.044", "Ni -0.007 2.226 49.364", "Si -0.004 2.224 51.691", "Si 3.842 4.447 50.159", "Ni 5.770 1.112 52.450", "Si 1.921 3.335 53.209", "Si 1.890 1.137 45.550", "Si 5.726 3.380 43.938", "Ni 7.664 0.022 46.276", "Si 7.689 0.006 48.610", "Si 3.816 2.243 47.025", "Ni 1.918 5.561 49.364", "Si 1.920 5.558 51.691", "Si 1.919 1.116 50.159", "Ni -0.004 4.446 52.450", "Si 7.695 0.001 53.209", "Si -0.041 4.470 45.464", "Si 7.634 0.039 43.949", "Ni 5.755 3.362 46.271", "Si 5.770 3.343 48.604", "Si 1.892 5.577 47.045", "Ni 3.840 2.228 49.344", "Si 3.845 2.224 51.691", "Si -0.007 4.449 50.159", "Ni 1.921 1.112 52.450", "Si 5.771 3.335 53.209"]}, "notes_on_the_results": {"warnings": ["On some of the other sites r²SCAN's Fermi level reaches a band edge, which limits their shifts.", "On one or more of the main sites, an atom beside S bonds to one beside its copy in the next cell. A lone dopant may not be able to take that form, so any values at the lower density are the better guide."]}, "run_times": ["r²SCAN relaxation in our DFT code, 34 runs (144 to 145 atoms): 118 to 518 s each on 16 vCPUs (AMD EPYC, Intel Xeon).", "search of the dopant's sites with the learned potential PET-MAD (144 atoms): 365 s on 16 vCPUs (Intel Xeon).", "r²SCAN single point in our DFT code, 27 runs (2 to 144 atoms): 3 to 531 s each on 16 vCPUs (AMD EPYC).", "HSE06 single point in our DFT code, 10 runs (144 atoms): 191 to 376 s each on 32 vCPUs (AMD EPYC).", "HSE06 single point in our DFT code, 3 runs (144 atoms): 1,377 to 1,567 s each on 60 vCPUs (Intel Xeon).", "HSE06 single point in our DFT code, 3 runs (144 atoms): 154 to 220 s each on 16 vCPUs (AMD EPYC).", "r²SCAN relaxation in our DFT code, 4 runs (576 atoms): 585 to 1,140 s each on 60 vCPUs (Intel Xeon).", "r²SCAN single point in our DFT code, 4 runs (576 atoms): 580 to 798 s each on 60 vCPUs (AMD EPYC, Intel Xeon).", "r²SCAN band edges of a bulk crystal in our DFT code, 2 runs (2 atoms): 5 s each on 16 vCPUs (AMD EPYC).", "HSE06 band edges of a bulk crystal in our DFT code (2 atoms): 7 s on 16 vCPUs (AMD EPYC)."]}